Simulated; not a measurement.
{"formula": "Pd6ZnIn", "space_group": "P4/mmm", "property": "electric field gradients and quadrupole couplings", "method": {"name": "r²SCAN", "program": "our DFT code", "known_error": "In our tests on 74 crystals, 83 quadrupole couplings of various elements lay typically 10% from the measured ones, and within 25% four times in five, though small ones can be far off."}, "notes": ["The gradients are for atoms at rest. Vzz is the tensor's principal value of largest size. A coupling is the size of eQVzz/h, for the isotope's tabulated quadrupole moment Q (Stone, IAEA, INDC(NDS)-0833, 2021). A site's number counts its element's sites in the structure's order.", "Spin–orbit coupling is left out, which can move the gradients at and beside In. In our tests it moved some heavy elements' by next to nothing, and Bi's in Bi₂Se₃ by over half."], "caution": "Some of these results are doubtful; see the notes after them.", "structure": {"cell": {"a": 5.615, "c": 3.876}, "sites": [["Pd", "2e", 0, 0.5, 0.5], ["Pd", "4j", 0.2448, 0.2448, 0], ["Zn", "1b", 0, 0, 0.5], ["In", "1d", 0.5, 0.5, 0.5]], "relaxed_in": "r²SCAN", "starting_structure": "a calculated one from the Alexandria database"}, "values": {"sites": {"Pd1": {"Vzz_1e21_V_per_m2": -1.65, "asymmetry": 0.89, "isotope": "105Pd", "quadrupole_coupling_size_MHz": 26.4, "highest_NQR_line_MHz": 7.11}, "Pd2": {"Vzz_1e21_V_per_m2": -2.44, "asymmetry": 0.33, "isotope": "105Pd", "quadrupole_coupling_size_MHz": 39.0, "highest_NQR_line_MHz": 11.5}, "Zn": {"Vzz_1e21_V_per_m2": -0.35, "asymmetry": 0.0, "isotope": "67Zn", "quadrupole_coupling_size_MHz": 1.02, "highest_NQR_line_MHz": 0.306}, "In": {"Vzz_1e21_V_per_m2": 1.12, "asymmetry": 0.0, "Vzz_axis": "along c", "isotope": "115In", "quadrupole_coupling_size_MHz": 20.9, "highest_NQR_line_MHz": 3.48}}}, "ground_state": {"method": "r²SCAN", "program": "our DFT code", "energy_above_hull_meV_per_atom": 56, "magnetic_order": "none"}, "notes_on_the_results": {"notes": ["By Löwdin's projections, In's p orbital along the axis of Vzz holds 0.68 electrons, and the two across it 0.73 each on average. These counts move charge from anions to cations, so they compare only between sites with like neighbours, and to about 0.03 electron. In our tests an imbalance of under 0.2 electron followed the gradient poorly.", "The gradient at Pd1 and Pd2 is what is left of large parts that cancel. In our repeats of gradients over 0.3 × 10²¹ V/m² that passed our other checks, our DFT code's and VASP's sizes differed by over a quarter at 3 of 36 sites of Pd and 12 of 55 of Pt.", "At Pd1, Pd2 and Zn, a coarser mesh of k-points may change the gradient by up to a quarter, or by 0.04 × 10²¹ V/m² where it is small.", "Where the asymmetry is near 1, Vzz's sign and axis say little."]}, "run_times": {"this_property": ["Our DFT code, r²SCAN single point with electric field gradients (8 atoms, 3,328 k-points): 20 s on 16 vCPUs (AMD EPYC).", "Our DFT code, r²SCAN single point with electric field gradients (8 atoms, 1,568 k-points): 36 s on 4 vCPUs (AMD EPYC).", "Our DFT code, r²SCAN single point (8 atoms, 700 k-points): 32 s on 4 vCPUs (AMD EPYC).", "Together these used 9.9 vCPU-minutes."]}}